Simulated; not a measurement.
{"formula": "Ce2Ni2Sn", "space_group": "Immm", "property": "plasma frequency and Fermi velocity", "method": {"name": "r²SCAN", "program": "The DFT code and BoltzTraP2 26.3.1", "known_error": "In our tests on 28 metals, its plasma frequencies missed the measured ones by 13% in the median and were mostly too high, most of all in the magnets Fe and FeSn, at 1.7 and 2.6 times the measured."}, "notes": ["BoltzTraP2 interpolated the bands from 820 irreducible k-points. The sums over the Fermi surface are at 300 K, without spin–orbit coupling. The plasma frequency is Drude's, unscreened. All electrons are taken to have one mean free path λ, which isn't calculated. Correlations that make electrons heavier are left out.", "These are the figures of the magnetic order that is given, and can change much with that order.", "Where Ce's 4f states lie at the Fermi level, their correlation can make the real velocity and plasma frequency far lower.", "The remaining notes are on the crystal's structure and ground state.", "A real form can lie above another if it is made at high pressure or temperature. DFT can also misrank two forms, as r²SCAN puts rutile above anatase, and hcp Co above bcc.", "r²SCAN leaves the 4f electron of trivalent Ce at the Fermi level, which can make an insulator a metal. A partly filled 4f shell has several states in r²SCAN, and a calculation can end in one that is up to 0.1 eV per atom above the lowest.", "r²SCAN can give a metal moments that are too large, or that the real one lacks, and can choose the wrong order."], "caution": "The crystal's structure or ground state is in some doubt; see the notes after the results.", "structure": {"cell": {"a": 4.349, "b": 5.735, "c": 8.469}, "sites": [["Ce", "4i", 0, 0, 0.3], ["Ni", "4g", 0, 0.2863, 0], ["Sn", "2b", 0, 0.5, 0.5]], "relaxed_in": "r²SCAN", "starting_structure": "a calculated one from the Materials Project"}, "values": {"plasma_frequency_eV": 2.45, "rms_fermi_velocity_1e5_m_per_s": 2.02, "resistivity_times_mean_free_path_1e-16_ohm_m2": 20.5, "lowest_plasma_frequency_eV": 2.34, "highest_plasma_frequency_eV": 2.56, "resistivity_times_mean_free_path_along_best_axis_1e-16_ohm_m2": 19.0, "resistivity_times_mean_free_path_along_worst_axis_1e-16_ohm_m2": 23.9, "spin_polarisation_of_current_percent": 4}, "ground_state": {"method": "r²SCAN", "program": "dft", "energy_above_hull_meV_per_atom": 53, "magnetic_order": "ferromagnetic"}, "notes_on_the_results": {"notes": ["The plasma frequency is 2.56 eV along a, 2.44 along b and 2.34 along c, with a root mean square of 2.45.", "The resistivity times λ is 19.0 × 10⁻¹⁶ Ω m² along a, 19.3 along b and 23.9 along c, with a harmonic mean of 20.5.", "The mean plasma frequency is 1.76 eV for the majority spin and 1.70 eV for the minority spin, which add in squares. In these sums the two spins have 1.04 and 0.14 states per eV and atom, with root-mean-square velocities of 1.55 and 4.09 × 10⁵ m/s. With one relaxation time, the current's spin polarisation is 4%, in favour of the majority spin.", "The remaining notes are on the crystal's structure and ground state.", "Another structure of this formula, one built by analogy with a form of Pu₂Ni₂Sn, in space group P4/mbm, lies 27 meV per atom below the crystal."]}, "run_times": {"this_property": ["r²SCAN single point with band energies, 5 runs (5 atoms, 1,024 k-points, spin-polarised): from 68 s (bands at 136 k-points) to 1.8 min (bands at 820 k-points) on 16 vCPUs (AMD EPYC), summing to 7.0 min.", "BoltzTraP2, band interpolation and Boltzmann transport, 3 runs (5 atoms, 11 bands): from 5 s (136 irreducible k-points) to 8 s (820 irreducible k-points) on 4 vCPUs, summing to 18 s.", "Together these used 1.9 vCPU-hours."]}}